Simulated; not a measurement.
{"step": "CH2CH* → CH2* + CH*", "face": "NiAl(100)", "about": "Part of a network of reactions for the thermal atomic layer deposition of NiAl on itself. The slab was cut from the crystal at rev-vdW-DF2's lattice (a = 2.881 Å), and is 8.6 Å thick, with its lowest 57% of atoms held and Al outermost. In rev-vdW-DF2 its surface energy is 26% above that of the lowest face that was tried, (110), at chemical potentials midway between those of the film's equilibria with its two neighbouring solids. In rev-vdW-DF2's tests of this slab with Cl, CO and an adatom, a finer k-mesh than the energies' moved an energy of adsorption by up to 0.02 eV (1.4%), a wider cell (where the site was the same) by 0.007 eV (0.4%), and more held layers by 0.03 eV (1.9%), where the percentages are of those energies' mean size.", "method": "Plane-wave PAW DFT in our DFT code. rev-vdW-DF2 made the structures and vibrations, from starts that learned potentials proposed, and r²SCAN+rVV10, optB88-vdW and RPBE are single points on those structures. optB88-vdW is close kin to rev-vdW-DF2, so their agreement shows little, and RPBE has no dispersion, so it binds large fragments too weakly. A star marks what is adsorbed. Each fragment is alone in its cell on a clean face, where a film that grows is crowded and rough. Energies are electronic, with no zero-point energy unless they say so. The slab is Al48Ni36, with its lowest 48 atoms held, in a cell of 1.00 nm² by 25 Å, with a dipole correction. Its k-mesh is 2×2 shifted for structures and 3×3 shifted for energies, which are extrapolated from a Gaussian smearing of 0.2 eV. Each energy had a search for lower electronic states. rev-vdW-DF2's also tested for a magnet, and the other methods have spin only where it found one. Wavenumbers are with the slab held still, so by the reduced mass the stretch of a bond to one of its atoms is too low, by up to about half where that atom is much the lighter. Reactants and products are each at their lowest found, and apart, from runs that aren't among those timed here. Atoms count as bonded within 1.22 times the sum of their covalent radii plus 0.1 Å, and hollows of different stacking aren't told apart.", "search": "The learned potential PET-MAD began 18 scans and 40 guesses with the bonds half made, and refined the lowest, which it also tried at 24 other places. Another learned potential climbed from 32 copies of the lowest tops. DFT tried 1 of the lowest paths, and a lower one may exist. Moves between sites and conformers are taken to be faster than the step. One calculator jumped between all these structures, which is the likely cause of any warning on its trajectory's energy.", "known_errors": ["Against 15 barriers of small molecules on Ru, Rh, Ir and NiAl, derived from measurements (three are those of functionals that match molecular beams, one of them RPBE), the mean absolute error was 0.41 eV (46% of the mean size) in rev-vdW-DF2, 0.50 (55%) in r²SCAN+rVV10, 0.35 (39%) in optB88-vdW and 0.16 (18%) in RPBE. On average rev-vdW-DF2 put the 7 from the gas 0.56 eV (77%) too low, the 5 splittings on the surface 0.29 eV (31%) too low and the 3 recombinations 0.28 eV (22%) too high. In rev-vdW-DF2, 29 differences between them of over 0.2 eV (0.87 on average) were 58% off, and 86% had the right sign. So rev-vdW-DF2 missed our pass mark (0.2 eV and 25%, with differences under 50% off and 85% right in sign). RPBE met it. Trends between faces are barely tested. No measured case had a halogen, a precursor or a large ligand, or was on Mo or a silicide.", "A random 162 steps were searched again on PET-MAD alone, about three times as hard and from another seed. In rev-vdW-DF2 its top was over 0.1 eV lower (about 14% of a typical barrier) in 24, and that much higher in 11. Only 10 of the lower ones were converged saddles that lead to the products, and those were at most 0.5 eV lower.", "As a test of the program alone, VASP made r²SCAN+rVV10 single points on the same structures for 1099 steps of smaller fragments without spin. Its barriers differed from our DFT code's by a mean 0.004 eV (0.6% of their mean size), and by at most 0.03."], "outcome": "On the lowest proposed path DFT couldn't converge this step's saddle, so the barrier is only an estimate, which may be too high or too low. The top is no stationary point: DFT relaxed it with its reacting coordinates held where PET-MAD's path was highest, and with springs on any other bond within the adsorbate that was about to part. ", "reaction_energy_eV": {"rev-vdW-DF2": -0.48, "r²SCAN+rVV10": -0.48, "optB88-vdW": -0.57, "RPBE": -0.56, "range": "0.09 eV, 17% of their mean size (0.09 eV without RPBE)", "signs": "agree"}, "in_rev-vdW-DF2": {"apart": {"CH2CH*": "C to 2 Al (×2)", "CH2*": "C to 2 Al", "CH*": "C to 4 Al"}, "at_the_top": {"bonds_to_the_slab_Å": {"C1–Al(s)": [2.0, 2.02], "C3–Al(s)": [2.02, 2.03]}, "own_bonds_Å": {"C1–H2": 1.1, "C3–H4": 1.1, "C1–H5": 1.31, "C3–H5": 1.27}, "bader_charge_e": -2.42, "bader_charges_e": {"C1": -1.3, "H2": 0.05, "C3": -1.28, "H4": 0.05, "H5": 0.06}, "work_function_eV": {"clean": 4.22, "with_it": 4.06}, "largest_move_of_a_slab_atom_Å": 0.21, "wavenumbers_cm-1": "266i 231 393 443 492 512 595 617 701 718 1144 1250 1469 3010 3028", "structure_Å": "C1 0.00 0.00 1.50; H2 -0.22 0.24 2.55; C3 1.96 -1.27 1.51; H4 2.26 -1.22 2.57; H5 0.71 -1.10 1.64; Al(s) 0.55 1.28 0.06; Al(s) -1.02 -0.96 0.06; Al(s) 1.50 -2.63 0.08; Al(s) 2.95 -0.32 0.04"}}, "run_times": ["a search for a fragment's poses with the learned potential PET-MAD (89 atoms): 142 s on 16 vCPUs (Intel Xeon).", "a search for a step's saddles with the learned potential PET-MAD (89 atoms): 1,081 s on 16 vCPUs (AMD EPYC).", "rev-vdW-DF2 search for a saddle and its ends in our DFT code, with the learned potential PET-MAD choosing the steps, 2 runs (89 atoms): 555 to 4,395 s each on 16 vCPUs (AMD EPYC, Intel Xeon).", "rev-vdW-DF2 relaxation of a slab in our DFT code (84 atoms): 53 s on 16 vCPUs (Intel Xeon).", "rev-vdW-DF2 single point on a slab in our DFT code, with a search for lower electronic states, 3 runs (84 to 89 atoms): 25 to 516 s each on 16 vCPUs (AMD EPYC, Intel Xeon).", "r²SCAN+rVV10 single point on a slab in our DFT code, with a search for lower electronic states, 2 runs (84 to 89 atoms): 121 to 214 s each on 16 vCPUs (AMD EPYC, Intel Xeon).", "optB88-vdW single point on a slab in our DFT code, with a search for lower electronic states, 2 runs (84 to 89 atoms): 37 to 44 s each on 16 vCPUs (AMD EPYC).", "RPBE single point on a slab in our DFT code, with a search for lower electronic states, 2 runs (84 to 89 atoms): 58 to 68 s each on 16 vCPUs (Intel Xeon).", "searches for saddles and their ends with a learned potential, and not DFT (89 atoms): 24 s on one shared H100.", "rev-vdW-DF2 force constants of an adsorbate by finite differences in our DFT code (89 atoms): 590 s on 16 vCPUs (AMD EPYC)."]}